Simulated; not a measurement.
{"formula": "BaNiCr2O8", "space_group": "R-3", "property": "band gap", "method": {"name": "HSE06, without phonons or spin–orbit coupling", "program": "dft", "known_error": "In our tests on 44 magnetic insulators of 3d metals, HSE06 missed the measured gap, mostly an edge of absorption, by 0.7 eV on average, and was usually too wide."}, "notes": ["The least direct gap is taken within one spin.", "HSE06's band edges were sought on its k-mesh, at points where the ground state's bands lie at or near their edges, and where its own levels pointed to a narrower gap. So a place that symmetry doesn't fix is usually taken from those bands, and is only rough.", "Excitations within a partly filled d shell can absorb light far below this gap.", "Coordinates of k are in the reciprocal axes of the conventional cell.", "The remaining notes are on the crystal's structure and ground state.", "r²SCAN+U can choose the wrong magnetic order, or give one to a crystal that really has none."], "caution": "The crystal's structure or ground state is in some doubt; see the notes after the results.", "values": {"band_gap_eV": 3.69, "gap_type": "between opposite spins", "valence_top_at": "zone-boundary point k = (0.5, 0, 0.5)", "conduction_bottom_at": "near k = (0.37, −0.16, 0.45)", "least_direct_gap_eV": 3.75, "least_direct_gap_at": "zone-boundary point k = (0, 0.5, 1)", "sizes_of_the_largest_moments_within_atomic_spheres_μB": {"Ni": 1.71}}, "structure": {"cell": {"a": 5.009, "c": 21.837}, "sites": [["Ba", "3a", 0, 0, 0], ["Ni", "3b", 0, 0, 0.5], ["Cr", "6c", 0, 0, 0.2427], ["O", "6c", 0, 0, 0.318], ["O", "18f", 0.0106, 0.3618, 0.8879]], "relaxed_in": "r²SCAN+U (U = 2.4 eV on Ni and 1 eV on Cr)", "starting_structure": "a calculated one from the Alexandria database"}, "ground_state": {"method": "r²SCAN+U", "program": "dft", "energy_above_hull_meV_per_atom": 31, "band_gap_eV": 2.63, "magnetic_order": "ferromagnetic", "kind_of_order_is_decided_in_this_method": false}, "notes_on_the_results": {"notes": ["The valence top is in the majority spin, and the conduction bottom in the other.", "The remaining notes are on the crystal's structure and ground state.", "The magnetic order is undecided, since the lowest states are too close to rank with confidence."]}, "run_times": {"this_property": ["HSE06 single point with band energies (12 atoms, 49 k-points, bands at 6 k-points, spin-polarised): 31 s on 16 vCPUs (AMD EPYC)."]}}